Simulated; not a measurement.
{"formula": "Rb2Y2ZrSe6", "space_group": "C2/m", "property": "orbital make-up of the electronic states", "method": {"name": "r²SCAN+rVV10, with Löwdin's projections of the states", "program": "our DFT code", "known_error": "In our tests on 61 crystals, our DFT code and VASP agreed within 0.05 eV on a centre and 1 point on a share nine times in ten, but another choice of orbitals often changes a share by 10 to 60% of itself, and typically moves a centre by 0.1 eV, or by 0.3 for an early metal's d and 0.7 for a metal's p."}, "notes": ["Our DFT code projects the states on free atoms' orbitals, made orthogonal by Löwdin's method, and our own script averages over energy, so counts and shares are approximate.", "A shell's centre is the mean energy of the middle 80% of its filled states, over all its element's atoms, and its marks are the means around their 10% and 90% points. Its count includes its share of the bonds, so a formally empty shell has one too.", "Energies are from the valence-band top, and states are counted down to −17 eV. A shell may have gaps between its marks, so its centre is a mean and needn't be a level. Weight in a distant band can pull a mark far out, and the centre too.", "The shares of the highest filled and the lowest empty state are means over any states that are degenerate with them. Those within 0.3 eV can differ, since a flatter band nearby can outweigh that state.", "The rest of the states lies in shells that aren't named, such as most elements' outer s, or in no orbital, as between the atoms. Most metals' empty p shells aren't projected on, so their neighbours' counts and shares take in part of that weight.", "The d shell of Y is wide enough to take in part of the neighbours' states, so its weight in the filled states can be too high.", "These states are calculated without spin–orbit coupling, which would split Rb 4p and Se 4p.", "The remaining notes are on the crystal's structure and ground state.", "The gap in r²SCAN+rVV10 is typically 20 to 30% too narrow, by our tests."], "structure": {"cell": {"a": 7.038, "b": 12.133, "c": 8.403, "beta": 106.74}, "sites": [["Rb", "4g", 0, 0.1707, 0], ["Y", "4h", 0, 0.3331, 0.5], ["Zr", "2c", 0, 0, 0.5], ["Se", "4i", 0.2519, 0, 0.3076], ["Se", "8j", 0.2266, 0.1584, 0.6935]], "relaxed_in": "r²SCAN+rVV10", "starting_structure": "a calculated one from the Alexandria database"}, "values": {"filled_shells": {"Rb 4p": {"electrons_per_atom": 6.0, "centre_eV": -10.62, "lower_mark_eV": -11.0, "upper_mark_eV": -10.5}, "Y 4d": {"electrons_per_atom": 1.8, "centre_eV": null, "lower_mark_eV": null, "upper_mark_eV": -1.1}, "Zr 4d": {"electrons_per_atom": 2.5, "centre_eV": null, "lower_mark_eV": null, "upper_mark_eV": -1.7}, "Se 4p": {"electrons_per_atom": 4.8, "centre_eV": -1.79, "lower_mark_eV": -3.0, "upper_mark_eV": -0.6}}, "shares_within_0.3_eV_of_the_valence_band_top_percent": {"Se 4p": 94, "Y 4d": 3, "Zr 4d": 1, "the rest": 2}, "shares_within_0.3_eV_of_the_conduction_band_bottom_percent": {"Zr 4d": 52, "Y 4d": 26, "Se 4p": 13, "the rest": 9}, "shares_of_the_highest_filled_state_percent": {"Se 4p": 98, "the rest": 1}, "shares_of_the_lowest_empty_state_percent": {"Zr 4d": 46, "Y 4d": 31, "Se 4p": 12, "the rest": 11}}, "ground_state": {"method": "r²SCAN+rVV10", "program": "our DFT code", "energy_above_hull_meV_per_atom": 2, "magnetic_order": "none"}, "notes_on_the_results": {"notes": ["Part of Y 4d lies far down, among the s bands, which pull its lower mark down to −11.0 eV, and can pull its centre too, which comes out at −2.85 eV, so neither is given as a value.", "Part of Zr 4d lies far down, among the s bands, which pull its lower mark down to −8.1 eV, and can pull its centre too, which comes out at −2.58 eV, so neither is given as a value.", "The highest energy at which Rb 4p holds most of the states is −10.34 eV, and the next band begins 6.70 eV above that."]}, "run_times": {"this_property": ["Our DFT code, r²SCAN+rVV10 single point with density of states (11 atoms, 75 k-points, 700-point k-mesh for the density of states): 59 s on 16 vCPUs (Intel Xeon)."]}}